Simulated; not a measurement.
{"formula": "La3AuC", "space_group": "P2_1/m", "property": "relaxed structure and formation energy", "method": {"name": "r²SCAN", "program": "dft", "known_error": "On alloys and other crystals with few anions or none in our tests, it missed measured formation enthalpies by 0.05 eV per atom and volumes by 1.5% on average. Its competing phases and elements may have used any of our builds. Put on one zero, their energies agreed within 0.13 meV per atom in nine of ten, but about one magnetic run in fifty ended in another state."}, "notes": ["DFT took every step of the relaxation. No distortion of lower symmetry was looked for, except any that an order of spins or orbitals brings, so the crystal may be unstable against one.", "The values with spin–orbit coupling rest on a further run, with no atom moved. All the others leave it out.", "The hull is built from a list of measured and predicted phases of these elements, in the same method. Most of those were relaxed by a learned potential and then loosely by DFT, which in a few left the potential's cell as it was.", "In our tests the cohesive energies of 22 transition metals missed by 0.4 eV per atom on average, and a compound carries its elements' errors in proportion.", "The states at the Fermi level are averaged over about 0.1 eV.", "A label such as La1 counts that element's sites, in the structure's order.", "The formation energy is relative to double hcp La, fcc Au and graphite.", "Our list of phases has no other structure of this formula, so none was compared."], "caution": "Some of these results are doubtful; see the notes after them.", "values": {"formation_energy_eV_per_atom": -0.45, "energy_above_hull_meV_per_atom": 53, "cohesive_energy_eV_per_atom": 5.02, "band_gap_eV": 0.0, "states_at_fermi_level_per_eV_per_atom": 0.88, "unenhanced_sommerfeld_coefficient_mJ_per_K2_per_mol_of_atoms": 2.08, "density_g_per_cm3": 7.54, "volume_Å3_per_atom": 27.55, "magnetic_order": "none", "formation_energy_with_spin_orbit_eV_per_atom": -0.456, "band_gap_with_spin_orbit_eV": 0.0, "states_at_fermi_level_with_spin_orbit_per_eV_per_atom": 0.86, "dimensions_of_bonding": 3, "is_polar": false, "nearest_neighbours_Å": {"La–C": 2.55, "La–Au": 3.11}, "neighbours": {"La1": "3 C (1 at 2.64 and 2 at 2.67 Å), 2 Au at 3.29 Å and 10 La at 3.65 to 3.92 Å", "La2": "1 C at 2.55 Å, 3 Au (2 at 3.11 and 1 at 3.36 Å) and 6 La (2 at 3.67, 2 at 3.68 and 2 at 3.87 Å)", "La3": "2 C at 2.65 Å (94° apart), 2 Au at 3.18 Å and 8 La at 3.65 to 3.92 Å", "Au": "7 La at 3.11 to 3.36 Å", "C": "6 La at 2.55 to 2.67 Å [CLa₆ octahedron, angles 87 to 94°]"}, "shortest_distances_of_other_pairs_Å": {"Au–Au": 3.87}, "lowest_mixture_of_other_formulas": [{"formula": "La5Au2C2", "space_group": "Pbam", "share_of_atoms": 0.6, "formation_energy_eV_per_atom": -0.554, "structure_is_by_analogy": true}, {"formula": "La2Au", "space_group": "Pnma", "share_of_atoms": 0.2, "formation_energy_eV_per_atom": -0.632, "structure_is_from": "the Materials Project"}, {"formula": "La2C", "space_group": "R-3m", "share_of_atoms": 0.2, "formation_energy_eV_per_atom": -0.223, "structure_is_by_analogy": true}], "energy_above_that_mixture_meV_per_atom": 53, "lower_form_from_a_second_start": {"space_group": "P2_1/m", "cell": {"a": 8.549, "b": 3.918, "c": 8.391, "beta": 101.64}, "sites": [["La", "2e", 0.0543, 0.25, 0.3289], ["La", "2e", 0.2619, 0.25, 0.9476], ["La", "2e", 0.6402, 0.25, 0.3757], ["Au", "2e", 0.6451, 0.25, 0.7618], ["C", "2e", 0.1557, 0.25, 0.6465]]}}, "structure": {"cell": {"a": 7.508, "b": 3.871, "c": 9.906, "beta": 106.87}, "sites": [["La", "2e", 0.0852, 0.25, 0.3743], ["La", "2e", 0.2195, 0.25, 0.9176], ["La", "2e", 0.5829, 0.25, 0.3208], ["Au", "2e", 0.7519, 0.25, 0.8317], ["C", "2e", 0.1684, 0.25, 0.652]], "relaxed_in": "r²SCAN", "before_relaxation": {"source": "a calculated one from the Alexandria database", "space_group": "P2_1/m", "cell": {"a": 7.515, "b": 3.872, "c": 9.889, "beta": 106.51}, "sites": [["La", "2e", 0.083, 0.25, 0.3733], ["La", "2e", 0.2233, 0.25, 0.9164], ["La", "2e", 0.587, 0.25, 0.3266], ["Au", "2e", 0.7496, 0.25, 0.8303], ["C", "2e", 0.1698, 0.25, 0.6516]]}}, "notes_on_the_results": {"notes": ["Through its 3 C, La1 shares edges with 3 La, and corners with 9 La (La–C–La 89 to 179°). Through its 1 C, La2 shares corners with 5 La (La–C–La 89 to 175°). Through its 2 C, La3 shares an edge with 1 La, and corners with 8 La (La–C–La 90 to 179°). That count leaves out Au.", "Started from a learned potential's guess instead, DFT relaxes the crystal into another form, with space group P2_1/m and 27.53 Å³ per atom, which is 8 meV per atom lower, and which the energy above the hull doesn't count.", "Neighbours in that form: La1 has 3 C (1 at 2.63 and 2 at 2.69 Å), 2 Au at 3.44 Å and 10 La at 3.64 to 3.96 Å. La2 has 1 C at 2.51 Å, 3 Au (2 at 3.10 and 1 at 3.90 Å) and 7 La at 3.58 to 3.96 Å. La3 has 2 C at 2.65 Å (95° apart), 3 Au (2 at 3.16 and 1 at 3.23 Å) and 9 La at 3.58 to 3.99 Å. Au has 8 La (7 at 3.10 to 3.44 and 1 at 3.90 Å) and 2 Au at 3.92 Å. C has 6 La at 2.51 to 2.69 Å [CLa₆ octahedron, angles 86 to 95°].", "The other values and the later notes are of the crystal, and not of that form.", "No lower state came from starting with parallel or opposed spins."]}, "run_times": {"relaxation_and_ground_state": ["The learned potential PET-MAD, first guess at the structure, which DFT may not use (10 atoms): 15 s on 4 vCPUs (AMD EPYC).", "r²SCAN single point, 7 runs (10 atoms): from 19 s (120 k-points, light settings) to 93 s (36 k-points, spin-polarised) on 4 vCPUs (Intel Xeon), summing to 4.0 min.", "r²SCAN single point, 18 runs: from 14 s (10 atoms, 336 k-points) to 89 s (10 atoms, 120 k-points, spin-polarised, light settings) on 16 vCPUs (Intel Xeon), summing to 12 min.", "r²SCAN relaxation, 4 runs (10 atoms): from 10 s (60 k-points, 4 steps) to 55 s (144 k-points, 10 steps) on 16 vCPUs (Intel Xeon), summing to 1.9 min.", "r²SCAN single point with band energies (10 atoms, 168 k-points, bands at 252 k-points): 25 s on 16 vCPUs (Intel Xeon).", "r²SCAN single point with density of states (10 atoms, 70 k-points, 560-point k-mesh for the density of states): 20 s on 16 vCPUs (Intel Xeon).", "r²SCAN+SOC single point with density of states (10 atoms, 70 k-points, 560-point k-mesh for the density of states): 93 s on 16 vCPUs (Intel Xeon).", "Together these used 4.6 vCPU-hours."]}}